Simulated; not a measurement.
{"formula": "Hf3NiRh2Ga3", "space_group": "P-62m", "property": "orbital make-up of the electronic states", "method": {"name": "r²SCAN, with Löwdin's projections of the states", "program": "our DFT code", "known_error": "In our tests on 61 crystals, our DFT code and VASP agreed within 0.05 eV on a centre and 1 point on a share nine times in ten, but another choice of orbitals often changes a share by 10 to 60% of itself, and typically moves a centre by 0.1 eV, or by 0.3 for an early metal's d and 0.7 for a metal's p."}, "notes": ["Our DFT code projects the states on free atoms' orbitals, made orthogonal by Löwdin's method, and our own script averages over energy, so counts and shares are approximate.", "A shell's centre is the mean energy of the middle 80% of its filled states, over all its element's atoms, and its marks are the means around their 10% and 90% points. Its count includes its share of the bonds, so a formally empty shell has one too.", "Energies are from the Fermi level, and states are counted down to −12 eV, or −17 for Hf 5d, Ga 4s and Ga 4p. A shell may have gaps between its marks, so its centre is a mean and needn't be a level. Weight in a distant band can pull a mark far out, and the centre too.", "Densities of states are of both spins, and are converged to about 5%, except beside narrow peaks and in dips. Those at the Fermi level are averaged over about 0.1 eV, so beside a steep edge they take in its tail.", "The rest of the states lies in shells that aren't named, such as most elements' outer s, or in no orbital, as between the atoms. Most metals' empty p shells aren't projected on, so their neighbours' counts and shares take in part of that weight.", "These states are calculated without spin–orbit coupling, which would split Hf 5d."], "structure": {"cell": {"a": 7.198, "c": 3.226}, "sites": [["Hf", "3f", 0.3904, 0, 0], ["Ni", "1a", 0, 0, 0], ["Rh", "2d", "1/3", "2/3", 0.5], ["Ga", "3g", 0.7381, 0, 0.5]], "relaxed_in": "r²SCAN", "starting_structure": "a calculated one from the Open Quantum Materials Database"}, "values": {"filled_shells": {"Hf 5d": {"electrons_per_atom": 2.9, "centre_eV": -2.68, "lower_mark_eV": -6.0, "upper_mark_eV": -0.4}, "Ni 3d": {"electrons_per_atom": 8.8, "centre_eV": -2.05, "lower_mark_eV": -3.2, "upper_mark_eV": -0.9}, "Rh 4d": {"electrons_per_atom": 8.2, "centre_eV": -3.12, "lower_mark_eV": -4.5, "upper_mark_eV": -1.6}, "Ga 4s": {"electrons_per_atom": 1.1, "centre_eV": -6.89, "lower_mark_eV": -9.1, "upper_mark_eV": -2.6}, "Ga 4p": {"electrons_per_atom": 2.4, "centre_eV": -3.03, "lower_mark_eV": -6.6, "upper_mark_eV": -0.5}}, "states_at_the_fermi_level_per_eV_per_atom": 0.4, "mean_states_per_eV_per_atom_in_ranges_from_the_fermi_level": {"−1.5 to 0 eV": 0.65, "−0.3 to 0 eV": 0.66, "0 to 0.3 eV": 0.26, "0 to 1.5 eV": 0.39}, "shares_at_the_fermi_level_percent": {"Hf 5d": 37, "Ga 4p": 25, "Rh 4d": 20, "Ni 3d": 10, "Ga 4s": 1, "the rest": 6}, "states_at_the_fermi_level_per_eV_per_atom_of_its_element": {"Hf 5d": 0.45, "Ni 3d": 0.35, "Rh 4d": 0.36, "Ga 4s": 0.017, "Ga 4p": 0.3}}, "ground_state": {"method": "r²SCAN", "program": "our DFT code", "energy_above_hull_meV_per_atom": 0, "magnetic_order": "none"}, "notes_on_the_results": {"notes": ["Within 1.5 eV of the Fermi level the density of states, per eV and atom and averaged over about 0.1 eV, is highest (0.81) at −0.70 eV. Within 1.5 eV of the Fermi level it is lowest (0.22) at +0.30 eV."]}, "run_times": {"this_property": ["Our DFT code, r²SCAN single point with density of states (9 atoms, 396 k-points, 2,420-point k-mesh for the density of states): 35 s on 16 vCPUs (AMD EPYC)."]}}